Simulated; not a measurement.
{"formula": "ScAsS3", "space_group": "Pnma", "property": "Bader charges", "method": {"name": "r²SCAN+rVV10, with Bader's analysis of the density", "program": "our DFT code", "known_error": "In our tests on over 100 crystals, our DFT code's and VASP's mean charges of an element differed by 0.01 e in the median, and by about 0.3 e at most, in perchlorates, where our DFT code's match a calculation with all the electrons."}, "notes": ["Sites are numbered by element in the order of the structure's list, and are given only where an element's atoms differ by 0.05 e or more.", "A Bader charge is not an oxidation state: in a salt it's usually smaller, and in an alloy it also counts how the atoms share the space.", "Our own script averages the atoms' charges, and gives any maximum of the density on a bond between two like atoms of a non-metal or metalloid to those atoms."], "caution": "The crystal's structure or ground state is in some doubt; see the notes after the results.", "values": {"mean_charges_e": {"Sc": 1.85, "As": 0.91, "S": -0.92}, "charges_of_unlike_sites_e": {"S1": -0.92, "S2": -0.65, "S3": -1.19}, "mean_basin_volumes_Å3": {"Sc": 10.0, "As": 19.4, "S": 27.2}}, "structure": {"cell": {"a": 9.532, "b": 3.614, "c": 12.889}, "sites": [["Sc", "4c", 0.1503, 0.25, 0.0364], ["As", "4c", 0.0607, 0.25, 0.639], ["S", "4c", 0.1624, 0.25, 0.478], ["S", "4c", 0.304, 0.25, 0.2062], ["S", "4c", 0.4926, 0.25, 0.6183]], "relaxed_in": "r²SCAN+rVV10", "starting_structure": "a calculated one from the Alexandria database"}, "ground_state": {"method": "r²SCAN+rVV10", "program": "our DFT code", "energy_above_hull_meV_per_atom": 48, "magnetic_order": "none"}, "notes_on_the_results": {"notes": ["The remaining notes are on the crystal's structure and ground state.", "At its size, the gap in r²SCAN+rVV10 is typically 20 to 40% too narrow, by our tests, and can be under half the real one."]}, "run_times": {"this_property": ["Our DFT code, r²SCAN+rVV10 single point with Bader charges (20 atoms, 84 k-points): 12 s on 16 vCPUs (AMD EPYC)."]}}